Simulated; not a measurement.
{"formula": "Ti3SnH2", "space_group": "Ama2", "property": "magnetic ground state among collinear orders", "method": {"name": "r²SCAN", "program": "dft", "known_error": "On metals with no moment on V to Ni or in an f shell in our tests, it told rightly whether a magnet has a net moment or is an antiferromagnet in 4 of 7, gave moments to 7 of 18 that have no magnetic order, and made weak magnets' moments several times too large. Its competing phases and elements may have used any of our builds. Put on one zero, their energies agreed within 0.13 meV per atom in nine of ten, but about one magnetic run in fifty ended in another state."}, "notes": ["The moments are spins alone, and a site's is that within a sphere whose radius is about 0.4 of its atom's shortest bond.", "A label such as Ti1 counts that element's sites, in the structure's order.", "The values with spin–orbit coupling rest on a further run, with no atom moved and the spins started along c. All the others leave it out."], "caution": "Some of these results are doubtful; see the notes after them.", "values": {"magnetic_order": "ferromagnetic", "kind_of_order_is_decided_in_this_method": true, "net_moment_μB_per_formula_unit": 1.34, "magnetisation_T": 0.21, "site_moments_μB": {"Ti1": 0.22, "Ti2": 0.12, "Ti3": 0.32, "Sn": -0.03}, "spin_polarisation_at_fermi_level_percent": -14, "with_spin_orbit": {"sizes_of_spin_moments_μB": {"Ti": {"from": 0.1, "to": 0.33}}, "net_spin_moment_μB_per_formula_unit": 1.27}, "without_it_on_the_same_k_points": {"sizes_of_spin_moments_μB": {"Ti": {"from": 0.1, "to": 0.33}}, "net_spin_moment_μB_per_formula_unit": 1.27}, "list_of_orders": [{"order": "parallel spins", "energy_meV_per_magnetic_atom": 0}, {"order": "spins opposed in all of the Ti2–Ti3 pairs at 2.64 Å and none at 2.70 Å (0.2 μB on only 1/3 of the Ti)", "energy_meV_per_magnetic_atom": 7.7}, {"order": "spins opposed in all of the Ti2–Ti3 pairs at 2.64 Å, all of the Ti1–Ti1 pairs at 2.67 Å and none of the Ti2–Ti3 pairs at 2.70 Å", "energy_meV_per_magnetic_atom": 8.3}]}, "structure": {"cell": {"a": 5.345, "b": 7.586, "c": 7.503}, "sites": [["Ti", "4a", 0, 0, 0], ["Ti", "4b", 0.25, 0.1219, 0.3619], ["Ti", "4b", 0.25, 0.3739, 0.1192], ["Sn", "4b", 0.25, 0.2509, 0.7443], ["H", "4a", 0, 0, 0.4917], ["H", "4b", 0.25, 0.3728, 0.3728]], "relaxed_in": "r²SCAN", "starting_structure": "a calculated one, made by putting other elements into a structure from the Materials Project or the Crystallography Open Database and relaxing it with the learned potential PET-OMat"}, "ground_state": {"method": "r²SCAN", "program": "dft", "energy_above_hull_meV_per_atom": 12}, "notes_on_the_results": {"notes": ["By their coarse meshes of k-points, the list's energies can be several meV off.", "The polarisation is averaged over about 0.1 eV, and is negative since it favours the minority spin.", "DFT often gives a metal weak moments that the real one lacks, so this one's may not be real.", "This is the lowest state found from eight collinear starts. The list's distances and energies, per magnetic atom, are from rougher runs with fewer k-points, on the structure relaxed from parallel spins. With the two compared states relaxed and with the full k-points, the best other state lies 6.9 meV per magnetic atom higher. The list leaves out further states, from +10.5 up. The atoms that count as magnetic here are 2/3 of the Ti."]}}